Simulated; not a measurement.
{"formula": "Cs2MnF6", "space_group": "Fm-3m", "property": "Raman spectrum", "method": {"name": "harmonic modes at Γ, from force constants by displacements in r²SCAN+U, and Raman tensors by perturbation theory in PBEsol, with Placzek's formula for a powder's areas at 532 nm and 300 K, off resonance", "program": "The DFT code, with our own scripts for the modes, their symmetries and their areas", "known_error": "In our tests on 11 magnets with a gap, ten of them with a U, half of 62 measured Raman lines were met within 1.2%, and nine in ten within 3.8%."}, "notes": ["Strongest means of largest area. Widths aren't calculated, and a narrow line may stand taller.", "At third order the DFT code takes a magnet only in a GGA without a U, whose gap is usually far too narrow, and the response may then be several times too large. So the lines' areas, the permittivity and any longitudinal frequency are unsettled, and nothing that rests on them counts as a value.", "Only a few kinds of bond are examined in naming a mode's motion, so it may also stretch others.", "Scattering by magnons is left out.", "The remaining notes are on the crystal's structure and ground state.", "In our tests on five chlorides and bromides, the gap in r²SCAN with a U was up to 1.5 eV too narrow. We have tested no fluoride, whose gap may be several eV too narrow.", "r²SCAN+U can choose the wrong magnetic order, or give one to a crystal that really has none."], "caution": "Some of these results are doubtful; see the notes after them.", "structure": {"cell": {"a": 8.945}, "sites": [["Cs", "8c", 0.25, 0.25, 0.25], ["Mn", "4a", 0, 0, 0], ["F", "24e", 0.203, 0, 0]], "relaxed_in": "r²SCAN+U (U = 1.7 eV on Mn)", "starting_structure": "a calculated one from the Materials Project"}, "values": {"lines_allowed_by_symmetry": 4, "strongest_line_cm-1": null, "strongest_line_percent_of_area": null, "strongest_line_efficiency_1e-9_per_cm_per_sr": null, "total_efficiency_1e-9_per_cm_per_sr": null, "lines": [{"frequency_cm-1": 65, "symmetry": "T2g", "area_percent_of_strongest": null, "kinetic_energy_and_motion": "Cs 100%"}, {"frequency_cm-1": 292, "symmetry": "T2g", "area_percent_of_strongest": null, "kinetic_energy_and_motion": "F 100%; bends MnF₆ groups"}, {"frequency_cm-1": 496, "symmetry": "Eg", "area_percent_of_strongest": null, "kinetic_energy_and_motion": "F 100%; stretches Mn–F antisymmetrically"}, {"frequency_cm-1": 585, "symmetry": "A1g", "area_percent_of_strongest": null, "kinetic_energy_and_motion": "F 100%; stretches Mn–F symmetrically"}], "optical_modes_by_where_symmetry_allows_them": {"Raman": "A1g + Eg + 2T2g", "infrared": "3T1u", "neither Raman nor infrared": "T1g + T2u"}, "mean_electronic_permittivity_in_PBEsol": null}, "measured": ["The measured highest infrared-active phonon that isn't an LO mode is 619 cm⁻¹, by infrared absorption, on a powder (Butucelba, thesis, 1971).", "A measured frequency includes anharmonicity, which a harmonic one leaves out, and a mode that the measurement doesn't see can lie higher."], "ground_state": {"method": "r²SCAN+U", "program": "dft", "energy_above_hull_meV_per_atom": 0, "magnetic_order": "ferromagnetic", "kind_of_order_is_decided_in_this_method": false}, "notes_on_the_results": {"notes": ["By the unsettled areas, the line of largest area, at 65 cm⁻¹ and of symmetry T2g, has an efficiency of 84.2 × 10⁻⁹ per cm and steradian, and 42% of the area of all the lines. Together, they have 201 × 10⁻⁹ per cm and steradian.", "The line at 292 cm⁻¹ is 78% as strong as the strongest, so the calculation's error could make them change places.", "With a least direct gap of only 2.77 eV in PBEsol, the Raman strengths are rough, and in our test a gap of 1.2 eV gave ZnO the wrong strongest line. They grow fast as a gap narrows, so any error in the gap shows in them, and a laser of 2.33 eV that is near the real gap, or above it, gives other strengths, by resonance.", "A separate calculation of its harmonic spectrum, by frozen waves, found no imaginary mode at its own wavevectors.", "The remaining notes are on the crystal's structure and ground state.", "The magnetic order is undecided, since the lowest states are too close to rank with confidence.", "The gap depends on the order: in r²SCAN+U and on the same k-points, another state, with opposed spins and no net moment, has a gap that is 0.12 eV wider."]}, "run_times": {"this_property": ["r²SCAN+U finite-difference Γ-point phonons with their ground state (9 atoms, 4×4×4 k-mesh, spin-polarised): 19 s on 16 vCPUs (AMD EPYC).", "PBEsol single point, 3 runs (9 atoms, spin-polarised): from 6 s (4×4×4 k-mesh) to 11 s (6×6×6 k-mesh) on 4 vCPUs (Intel Xeon), summing to 25 s.", "PBEsol DFPT Raman tensors and χ⁽²⁾ with their ground state (9 atoms, 4×4×4 k-mesh, spin-polarised): 1.9 min on 16 vCPUs (AMD EPYC).", "PBEsol single point with band energies, 3 runs (9 atoms, 6×6×6 k-mesh, spin-polarised): from 9 s (bands at 6 k-points) to 16 s (bands at 32 k-points) on 4 vCPUs (Intel Xeon), summing to 36 s.", "Together these used 40 vCPU-minutes."]}}